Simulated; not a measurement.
{"formula": "NaSrI2Br", "space_group": "P2_1/m", "property": "refractive index and optical absorption", "method": {"name": "r²SCAN+rVV10 by independent particles, moved to HSE06's gap, without excitons, local fields, phonons or spin–orbit coupling", "program": "dft", "known_error": "In our tests on 54 crystals with direct gaps over 1.2 eV, it missed the refractive index measured below the gap by 3% on average, while Abbe numbers were about a quarter too high, and absorption near the edge was often only half the measured."}, "notes": ["If p, d or f levels of I form a band edge, spin–orbit coupling mixes them, which can shrink the spread between polarisations.", "The onsets rest on HSE06's gap, which is too narrow in such halides, and leave out excitons, which lower a real edge and so take back part of that error. In our tests on five, that gap lay from 1.5 eV under the measured edge of absorption to 0.3 above it.", "The remaining notes are on the crystal's structure and ground state.", "The gap of a halide in r²SCAN+rVV10 is typically 25 to 35% too narrow, by our tests.", "With spin–orbit coupling a gap in r²SCAN+rVV10 is usually too narrow, so it needn't be nearer the real one than the gap without."], "caution": "Some of these results are doubtful; see the notes after them.", "structure": {"cell": {"a": 7.649, "b": 4.624, "c": 11.023, "beta": 86.58}, "sites": [["Na", "2e", 0.2306, 0.25, 0.0105], ["Sr", "2e", 0.609, 0.25, 0.6555], ["I", "2e", 0.5754, 0.25, 0.1639], ["I", "2e", 0.9331, 0.25, 0.8277], ["Br", "2e", 0.2781, 0.25, 0.5092]], "relaxed_in": "r²SCAN+rVV10", "starting_structure": "a calculated one from the Alexandria database"}, "values": {"refractive_index_at_long_wavelengths": 1.81, "electronic_permittivity": 3.26, "refractive_index_at_589_nm": 1.85, "refractive_index_at_589_nm_by_polarisation": {"at 33° from a": 1.84, "along b": 1.85, "at 30° from c": 1.86}, "birefringence_at_long_wavelengths": 0.022, "birefringence_at_589_nm": 0.024, "abbe_number": 27, "onset_of_direct_absorption_at_1_per_μm_eV": 4.9, "onset_above_band_gap_eV": 0.1, "onset_of_direct_absorption_at_10_per_μm_eV": 5.6, "direct_absorption_at_589_nm_per_μm": 0, "efficiency_of_an_ideal_solar_cell_0.5_μm_thick_by_direct_absorption_percent": 0.0}, "ground_state": {"method": "r²SCAN+rVV10", "program": "dft", "energy_above_hull_meV_per_atom": 62, "magnetic_order": "none"}, "notes_on_the_results": {"notes": ["Every transition is moved up by 0.43 eV, which makes the least direct gap 4.80 eV, as in HSE06. That is also its band gap.", "The transition across r²SCAN+rVV10's least direct gap, at Γ, is allowed: its Kane energy 2|p|²/m is 1.65 eV, as a mean over polarisations. Several states lie at each end, and the Kane energy is summed over those at one end.", "Some polarisation reaches 1 per μm at 4.85 eV, and at 5.23 eV all of them do, a spread of 0.39 eV. The first polarisation lies at 19° from a and the last at 14° from c, 89° apart.", "Up to 12 eV, the mean ε₂, smoothed by 0.1 eV, has a peak of 5.5 at 8.0 eV.", "Spin–orbit coupling, which is left out, narrows the least direct gap by 0.31 eV, and may move the onsets by as much."]}, "run_times": {"this_property": ["HSE06 single point with band energies (10 atoms, 18 k-points, bands at 6 k-points): 19 s on 16 vCPUs (Intel Xeon).", "r²SCAN+rVV10 single point with independent-particle optics (10 atoms, 48 k-points, 24-point k-mesh for the optics, 136 bands, k·p interpolation between the k-points): 2.5 min on 4 vCPUs (Intel Xeon).", "r²SCAN+rVV10 single point with independent-particle optics (10 atoms, 48 k-points, 1 k-point for the optics, 41 empty bands): 71 s on 4 vCPUs (Intel Xeon).", "Together these used 20 vCPU-minutes."]}}